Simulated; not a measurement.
{"material": "amorphous SiO₂/largely crystalline HfO₂ with an oxide layer of 50% Ga and 50% Po", "family": "dipole layers between amorphous silica and largely crystalline hafnia", "design": {"dopant": "Ga", "codopant": "Po", "share": 50}, "added_cations_1e14_per_cm2": {"Ga": 3.63, "Po": 3.63}, "method": "Learned potentials made this structure. NEP89 quenched the two films, and PET-MAD relaxed them, and then, with every mass set to 25 u, melted the middle of the stack at 5000 K, held it at 3200 K for 4.5 ps, cooled it to 1400 K in 9 ps and then to 100 K, and relaxed it. r²SCAN at 500 eV (PAW, Γ point, dipole correction) then relaxed it for up to 12 steps, towards 0.12 eV/Å. Atoms tagged 0 stayed where the potentials put them, and those tagged 2 moved as one body. The undoped stacks' and crystalline oxides' values were calculated beforehand in the DFT code, with the same PAW files. A threshold shift is the vacuum step of a blank, which is the same stack with a layer of HfO₂, less this stack's.", "check_against_measurements": "This method missed its check: for six elements, differences between mean shifts were 0.32 V off, where 0.25 was allowed and predicting no change gives 0.44. That supports a large change's direction, and not its size. The other quantities are unchecked. No measured shift was compared for Ga. No measured shift was compared for Po.", "limits": "There is no silicon channel, gate metal or fixed charge, and the layer was put at the interface by hand. The potentials have no explicit long-range electrostatics. PET-MAD's energies favour large dipoles more than r²SCAN's do, so it probably exaggerates differences between layers. The slab's free faces can set its gap. The melt's height is fixed by an assumed volume for each oxide, which the added thickness mostly repeats.", "note": "This is one small glass. Its step scatters from glass to glass by 0.6 to 1.2 V, depending on the layer, so only the mean of many is a prediction. A state's shares are as the DFT code divides it among the atoms, and another division would give other shares.", "zero_of_the_shifts": "The blank only adds HfO₂ to HfO₂, which should shift nothing, yet its vacuum step lies 0.26 ± 0.05 V from that of the stack with no layer, for an unknown cause. So the zero of these shifts is unsure by about that much, and those from the blank were mostly more negative than the measured ones.", "threshold_shift_of_all_cells_V": {"mean": -0.516, "standard_error": 0.066, "cells": 127, "mean_from_the_stack_with_no_layer": -0.252}, "r2SCAN": {"vacuum_step_hafnia_less_silica_eV": -0.436, "slab_gap_eV": 1.599, "highest_filled_state_shares": {"O": 0.94, "Si": 0.06, "Hf": 0.0, "Ga": 0.0, "Po": 0.0}, "lowest_empty_state_shares": {"O": 0.47, "Si": 0.01, "Hf": 0.02, "Ga": 0.01, "Po": 0.49}, "threshold_shift_V": -0.591, "largest_force_left_eV_per_angstrom": 0.715, "dopants": {"Ga": {"effective_coordination_number": 4.33, "oxygen_bond_angstrom": 1.89, "share_of_its_oxygens_on_Si": 0.24, "share_of_its_oxygens_on_Hf": 0.82}, "Po": {"effective_coordination_number": 3.3, "oxygen_bond_angstrom": 2.045, "share_of_its_oxygens_on_Si": 0.33, "share_of_its_oxygens_on_Hf": 0.5}}, "Si_O_Si_bridges": 40, "oxygens_on_one_Si": 16, "O_O_bonds": 0}, "structure_from_the_learned_potentials": {"cell_angstrom": [10.5, 10.5, 29.0], "elements": "O Si O Si O O O O O O Si O Si O O O O Si O Si O O O Si O O Si O O O O Si Si Si O O Si O Si O O O O O O O Si Si Si O Si O Si Si O Si O O O O Si O Si Si O O O O O O Si O O Hf O O O O O O O Hf O O Hf O O Hf Hf Hf Hf O O O O O Hf O O O O O Hf O Hf Hf Hf O Hf O Hf Hf O O O Hf O Hf Hf O O O O Hf O O O O O O Hf O O Hf O O Hf O O Hf Hf O O O Ga O Po O O O O O O Po Ga O Po O O O O O Ga Ga O Po", "tags": "1000110001011011010110111001100111110001110011100010011110000100000001001121121222111222111222112121122121211221121121122122122221122211211222111111111111111111111111", "positions_angstrom": [[1.104, 2.945, 10.436], [8.499, 0.38, 6.425], [6.005, 5.307, 8.017], [9.253, 5.872, 6.96], [9.226, 3.472, 11.402], [6.99, 3.863, 9.947], [2.183, 1.842, 8.206], [8.112, 10.235, 7.868], [0.698, 2.908, 6.285], [7.014, 8.734, 9.178], [9.8, 2.844, 7.132], [8.764, 8.733, 13.416], [0.98, 1.76, 9.321], [5.594, 0.103, 7.398], [7.109, 4.477, 12.694], [8.607, 10.495, 11.074], [1.512, 9.627, 7.874], [8.979, 9.031, 14.992], [10.091, 1.973, 8.469], [8.601, 8.099, 9.325], [4.346, 3.924, 9.72], [7.318, 10.379, 5.413], [6.309, 0.744, 9.851], [7.601, 3.56, 11.434], [3.667, 8.788, 12.809], [7.854, 5.862, 6.128], [1.434, 7.113, 6.111], [0.342, 8.799, 11.696], [2.209, 8.531, 9.866], [1.994, 0.681, 5.845], [9.397, 4.352, 7.498], [9.471, 8.037, 12.149], [0.73, 9.329, 10.221], [3.405, 0.733, 16.183], [9.494, 7.777, 15.94], [2.182, 6.62, 12.905], [5.011, 2.874, 6.21], [5.503, 6.865, 5.91], [4.252, 7.87, 5.918], [7.457, 1.536, 16.267], [8.569, 7.56, 10.871], [1.044, 0.41, 10.18], [9.069, 6.907, 8.223], [4.816, 9.271, 5.202], [9.991, 8.952, 9.244], [8.645, 5.394, 17.3], [0.261, 3.163, 11.834], [2.5, 8.381, 8.266], [2.096, 2.129, 6.601], [8.59, 2.023, 6.402], [3.048, 7.711, 13.857], [5.71, 4.23, 5.629], [5.738, 3.947, 8.893], [0.765, 5.89, 13.307], [4.628, 10.434, 20.159], [7.182, 0.557, 11.303], [0.945, 4.528, 12.44], [1.685, 7.072, 7.73], [0.053, 6.23, 5.992], [9.991, 10.393, 6.119], [1.025, 9.971, 6.344], [6.998, 2.102, 11.86], [6.66, 10.376, 8.58], [6.28, 5.552, 6.416], [3.852, 8.416, 7.384], [5.303, 1.534, 5.328], [3.381, 3.003, 6.176], [5.571, 2.79, 7.754], [1.128, 8.597, 5.516], [0.707, 2.089, 12.945], [5.718, 0.02, 5.775], [2.946, 6.941, 5.425], [9.961, 0.602, 18.252], [7.668, 7.564, 17.157], [6.4, 9.179, 21.978], [6.889, 9.417, 18.078], [2.84, 0.436, 17.656], [6.398, 3.932, 21.98], [5.629, 1.202, 17.943], [8.151, 3.606, 23.791], [8.15, 8.857, 23.792], [4.648, 5.046, 22.273], [3.638, 4.545, 17.692], [8.858, 1.878, 13.838], [10.061, 9.389, 19.204], [9.899, 9.18, 21.975], [1.157, 1.164, 23.738], [8.149, 10.295, 22.265], [0.126, 1.547, 14.803], [2.861, 0.864, 19.58], [8.085, 3.257, 17.459], [9.902, 1.205, 21.784], [4.651, 1.164, 23.738], [2.897, 3.933, 21.98], [7.493, 9.203, 15.674], [4.208, 6.838, 14.589], [4.651, 10.294, 22.266], [3.168, 7.17, 17.083], [1.148, 3.604, 23.798], [10.151, 3.046, 16.095], [0.922, 8.702, 17.996], [6.4, 6.456, 21.789], [2.899, 7.71, 23.37], [9.044, 7.585, 18.789], [2.899, 2.457, 23.365], [5.975, 5.807, 13.866], [9.9, 2.459, 23.366], [4.302, 4.666, 12.698], [1.291, 7.499, 16.568], [1.145, 8.857, 23.792], [1.149, 5.044, 22.273], [9.809, 5.665, 19.21], [0.722, 5.66, 14.913], [2.902, 1.21, 21.778], [8.352, 10.2, 20.211], [9.99, 1.904, 19.69], [4.645, 3.604, 23.794], [4.682, 6.076, 16.702], [2.82, 4.252, 19.52], [9.903, 3.929, 21.979], [8.142, 1.167, 23.736], [1.113, 5.196, 20.134], [1.156, 6.416, 23.742], [1.148, 10.296, 22.265], [6.037, 6.707, 18.176], [2.904, 6.46, 21.786], [2.898, 9.184, 21.983], [9.899, 6.456, 21.788], [8.151, 6.416, 23.744], [8.004, 5.197, 20.099], [6.557, 0.429, 19.531], [6.398, 1.206, 21.78], [4.651, 8.854, 23.792], [6.4, 7.708, 23.37], [4.349, 6.7, 10.445], [3.973, 2.565, 19.421], [9.9, 7.712, 23.368], [4.598, 5.072, 20.17], [1.486, 2.512, 19.634], [6.398, 2.459, 23.363], [8.151, 5.046, 22.271], [4.65, 6.413, 23.748], [6.535, 6.602, 15.651], [6.294, 4.048, 18.02], [6.324, 10.468, 16.594], [4.047, 2.308, 16.198], [5.162, 8.577, 11.442], [4.672, 10.332, 15.724], [9.733, 3.642, 18.711], [6.14, 7.281, 12.586], [9.952, 6.61, 12.789], [9.998, 10.25, 15.207], [7.866, 2.05, 19.168], [3.426, 3.313, 14.383], [10.189, 4.875, 16.251], [0.656, 5.795, 17.549], [7.062, 2.405, 14.403], [7.639, 4.005, 15.433], [6.171, 10.201, 12.279], [1.955, 8.322, 14.84], [2.192, 1.11, 15.132], [1.08, 10.384, 20.188], [4.848, 2.913, 17.808], [6.279, 5.393, 19.481], [4.922, 4.495, 15.189], [3.286, 5.158, 10.986]]}, "structure_after_r2SCAN": {"cell_angstrom": [10.5, 10.5, 29.0], "elements": "O Si O Si O O O O O O Si O Si O O O O Si O Si O O O Si O O Si O O O O Si Si Si O O Si O Si O O O O O O O Si Si Si O Si O Si Si O Si O O O O Si O Si Si O O O O O O Si O O Hf O O O O O O O Hf O O Hf O O Hf Hf Hf Hf O O O O O Hf O O O O O Hf O Hf Hf Hf O Hf O Hf Hf O O O Hf O Hf Hf O O O O Hf O O O O O O Hf O O Hf O O Hf O O Hf Hf O O O Ga O Po O O O O O O Po Ga O Po O O O O O Ga Ga O Po", "tags": "1000110001011011010110111001100111110001110011100010011110000100000001001121121222111222111222112121122121211221121121122122122221122211211222111111111111111111111111", "positions_angstrom": [[1.068, 2.964, 10.41], [8.499, 0.38, 6.425], [6.005, 5.307, 8.017], [9.253, 5.872, 6.96], [9.17, 3.553, 11.39], [7.046, 3.818, 9.841], [2.183, 1.842, 8.206], [8.112, 10.235, 7.868], [0.698, 2.908, 6.285], [7.01, 8.723, 9.141], [9.8, 2.844, 7.132], [8.833, 8.805, 13.37], [0.979, 1.752, 9.312], [5.594, 0.103, 7.398], [6.901, 4.501, 12.507], [8.588, 10.49, 10.981], [1.512, 9.627, 7.874], [8.985, 9.036, 14.96], [10.091, 1.973, 8.469], [8.598, 8.12, 9.292], [4.388, 3.902, 9.781], [7.318, 10.379, 5.413], [6.243, 0.695, 9.864], [7.549, 3.575, 11.359], [3.85, 8.647, 12.863], [7.854, 5.862, 6.128], [1.434, 7.113, 6.111], [0.37, 8.759, 11.656], [2.254, 8.513, 9.864], [1.994, 0.681, 5.845], [9.397, 4.352, 7.498], [9.48, 8.051, 12.116], [0.762, 9.314, 10.191], [3.349, 0.688, 15.955], [9.408, 7.727, 15.876], [2.152, 6.561, 12.835], [5.011, 2.874, 6.21], [5.503, 6.865, 5.91], [4.252, 7.87, 5.918], [7.268, 1.676, 16.188], [8.53, 7.601, 10.86], [1.065, 0.399, 10.167], [9.069, 6.907, 8.223], [4.816, 9.271, 5.202], [10.014, 8.932, 9.231], [8.511, 5.355, 17.188], [0.182, 3.149, 11.786], [2.5, 8.381, 8.266], [2.096, 2.129, 6.601], [8.59, 2.023, 6.402], [3.09, 7.576, 13.814], [5.71, 4.23, 5.629], [5.738, 3.947, 8.893], [0.726, 5.88, 13.268], [4.473, 10.277, 19.984], [7.178, 0.545, 11.273], [0.877, 4.466, 12.488], [1.685, 7.072, 7.73], [0.053, 6.23, 5.992], [9.991, 10.393, 6.119], [1.025, 9.971, 6.344], [7.0, 2.102, 11.806], [6.66, 10.376, 8.58], [6.28, 5.552, 6.416], [3.852, 8.416, 7.384], [5.303, 1.534, 5.328], [3.381, 3.003, 6.176], [5.571, 2.79, 7.754], [1.128, 8.597, 5.516], [0.524, 1.989, 12.813], [5.718, 0.02, 5.775], [2.946, 6.941, 5.425], [9.803, 0.572, 18.151], [7.604, 7.608, 17.127], [6.233, 8.973, 21.808], [6.77, 9.381, 17.946], [2.772, 0.435, 17.434], [6.23, 3.726, 21.809], [5.491, 1.101, 17.828], [7.983, 3.4, 23.62], [7.982, 8.651, 23.621], [4.48, 4.84, 22.103], [3.298, 4.252, 17.382], [8.669, 1.697, 13.838], [9.958, 9.337, 19.058], [9.731, 8.974, 21.805], [0.989, 0.958, 23.568], [7.981, 10.089, 22.095], [0.02, 1.519, 14.679], [2.729, 0.714, 19.406], [7.828, 3.323, 17.439], [9.734, 0.999, 21.614], [4.483, 0.958, 23.567], [2.729, 3.727, 21.81], [7.488, 9.254, 15.596], [4.119, 6.515, 14.51], [4.483, 10.088, 22.096], [3.153, 6.991, 17.116], [0.98, 3.398, 23.628], [10.167, 3.107, 15.833], [0.832, 8.666, 17.854], [6.232, 6.25, 21.618], [2.731, 7.504, 23.199], [8.957, 7.514, 18.739], [2.731, 2.251, 23.195], [6.081, 5.646, 14.016], [9.732, 2.253, 23.196], [3.996, 3.89, 13.031], [1.315, 7.41, 16.525], [0.977, 8.651, 23.622], [0.982, 4.838, 22.102], [9.681, 5.591, 19.136], [0.733, 5.679, 14.888], [2.734, 1.004, 21.608], [8.185, 10.097, 20.045], [9.796, 1.871, 19.571], [4.477, 3.398, 23.623], [4.746, 5.944, 16.875], [2.608, 4.074, 19.346], [9.735, 3.723, 21.809], [7.975, 0.961, 23.565], [0.949, 5.022, 20.0], [0.988, 6.21, 23.572], [0.98, 10.09, 22.094], [6.014, 6.755, 18.282], [2.736, 6.254, 21.615], [2.73, 8.978, 21.813], [9.731, 6.25, 21.618], [7.984, 6.21, 23.573], [7.858, 5.039, 19.948], [6.402, 0.357, 19.431], [6.23, 1.0, 21.609], [4.483, 8.647, 23.621], [6.233, 7.502, 23.2], [4.712, 6.218, 11.412], [3.841, 2.438, 19.327], [9.732, 7.506, 23.197], [4.402, 4.979, 19.946], [1.335, 2.373, 19.472], [6.23, 2.252, 23.193], [7.984, 4.84, 22.1], [4.482, 6.207, 23.577], [6.409, 6.611, 15.783], [6.014, 4.115, 17.833], [6.244, 10.456, 16.459], [4.158, 2.205, 15.954], [5.504, 8.354, 11.742], [4.612, 10.264, 15.537], [9.59, 3.577, 18.536], [6.51, 7.354, 13.097], [9.917, 6.602, 12.752], [10.042, 10.208, 15.228], [7.667, 2.058, 19.082], [3.103, 3.684, 14.989], [10.064, 4.888, 16.169], [0.545, 5.751, 17.491], [6.922, 2.379, 14.273], [7.483, 4.143, 15.083], [6.221, 10.215, 12.331], [2.045, 8.247, 14.82], [2.141, 1.257, 14.985], [0.99, 10.214, 20.033], [4.738, 2.779, 17.738], [6.13, 5.604, 19.694], [4.953, 4.422, 15.369], [3.352, 4.821, 11.297]]}, "run_times": ["melt and quench of 2 cells with the learned potential PET-MAD, 64 runs (166 atoms): 2,006 to 6,921 s each on 4 vCPUs (AMD EPYC, Intel Xeon).", "r²SCAN relaxation, 128 runs (166 atoms): 451 to 1,874 s each on 16 vCPUs (AMD EPYC, Intel Xeon).", "HSE06 single point, 4 runs (166 atoms): 658 to 1,834 s each on 16 vCPUs (AMD EPYC, Intel Xeon)."]}